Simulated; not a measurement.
{"material": "amorphous Fe₇₅B₁₈Ta₇", "nominal_atomic_percent": {"B": 18.0, "Fe": 75.0, "Ta": 7.0}, "how_its_cells_were_made": "The learned potential PET-OMat-S 1.0 cooled 4 melts of about 100 atoms (starting temperature 2500 to 2600 K) at 69 to 72 K/ps, with its pressure corrected to DFT's, to 45% of their starting temperature, and then to 300 K in a few ps. VASP, in r²SCAN at one k-point, with collinear spin from a ferromagnetic start, then relaxed each glass's atoms and volume at 0 K. So fast a quench leaves more disorder than a real glass has, and the composition may really crystallise or unmix.", "cell": "Number 1 of 4. One cell's values scatter about the glass's.", "atoms_in_the_cell": {"B": 17, "Fe": 73, "Ta": 7}, "structure": {"method": "A learned potential's quench, relaxed in r²SCAN by VASP.", "cubic_cell_side_angstrom": 10.264, "positions_angstrom": {"B": [[6.84, 1.61, 6.89], [7.53, 9.7, 4.32], [7.85, 3.14, 9.71], [6.44, 7.08, 3.21], [8.04, 0.62, 3.01], [2.66, 6.03, 9.45], [9.46, 5.14, 7.12], [1.7, 3.19, 5.15], [7.97, 7.9, 7.05], [2.94, 2.12, 8.98], [8.66, 6.08, 0.32], [2.58, 8.28, 2.86], [9.19, 4.55, 3.1], [3.59, 7.95, 4.23], [0.66, 7.81, 8.12], [1.92, 3.33, 1.74], [4.56, 1.48, 9.26]], "Fe": [[9.84, 7.13, 6.37], [7.05, 8.13, 9.11], [1.18, 9.37, 6.85], [9.23, 8.86, 3.21], [2.5, 3.22, 7.18], [5.89, 3.09, 9.78], [9.29, 4.56, 9.27], [1.26, 1.24, 5.81], [7.88, 4.31, 1.23], [3.52, 1.42, 2.31], [9.21, 1.29, 6.89], [5.07, 6.37, 4.94], [2.43, 6.33, 3.52], [10.23, 6.5, 4.02], [5.06, 8.69, 0.15], [1.47, 1.57, 0.65], [5.74, 7.45, 7.21], [6.66, 6.73, 0.97], [2.65, 5.32, 1.22], [9.85, 0.77, 4.02], [7.55, 5.89, 6.95], [4.03, 8.73, 6.17], [3.68, 2.83, 0.55], [7.68, 7.53, 4.87], [4.72, 6.52, 9.57], [5.19, 9.87, 8.33], [2.83, 7.78, 0.79], [3.4, 4.62, 5.37], [4.2, 9.4, 2.28], [1.52, 1.9, 3.35], [5.12, 4.89, 1.02], [0.1, 5.32, 1.52], [7.74, 1.36, 5.11], [4.9, 2.48, 7.47], [6.63, 5.07, 3.25], [1.73, 9.97, 2.1], [7.05, 9.69, 6.69], [9.8, 3.0, 4.79], [9.09, 6.8, 8.61], [9.95, 2.87, 1.85], [9.23, 9.35, 5.69], [5.57, 8.71, 4.35], [1.09, 8.73, 4.37], [3.22, 0.11, 10.16], [8.44, 6.59, 2.5], [3.22, 0.68, 7.32], [0.72, 7.75, 1.95], [1.16, 4.32, 3.44], [0.96, 5.05, 5.72], [9.46, 1.99, 9.45], [5.7, 2.98, 2.12], [7.57, 1.74, 1.13], [4.57, 6.99, 2.35], [1.03, 9.3, 9.87], [3.12, 10.15, 4.44], [3.54, 6.01, 7.32], [5.23, 0.64, 5.91], [5.41, 0.77, 0.74], [0.13, 3.3, 7.28], [7.17, 1.09, 8.94], [6.93, 5.29, 9.32], [1.15, 5.73, 7.91], [7.89, 2.85, 3.33], [8.99, 8.08, 0.55], [3.78, 4.31, 9.0], [1.12, 1.15, 8.41], [5.54, 4.8, 7.33], [3.63, 3.88, 3.05], [3.58, 2.16, 5.04], [0.78, 6.75, 9.99], [2.19, 7.17, 5.8], [8.47, 5.05, 4.98], [7.76, 3.38, 7.57]], "Ta": [[9.19, 9.49, 8.43], [6.97, 9.06, 1.99], [1.34, 3.79, 9.69], [5.74, 0.94, 3.48], [5.98, 3.42, 5.18], [2.97, 8.25, 8.46], [9.58, 0.23, 1.2]]}}, "density": {"method": "The volume that VASP's r²SCAN gave after the learned potential's quench.", "known_error": "Against 31 measured amorphous metals it was 3% high on average, and its root-mean-square error in a change was 9%.", "g_per_cm3": 8.49}}